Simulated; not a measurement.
{"formula": "C17H17NO5", "space_group": "P-1", "property": "electric field gradients and quadrupole couplings", "method": {"name": "r²SCAN+rVV10", "program": "dft", "known_error": "In our tests on 74 crystals, 83 quadrupole couplings of various elements lay typically 10% from the measured ones, and within 25% four times in five, though small ones can be far off."}, "notes": ["The gradients are for atoms at rest. Vzz is the tensor's principal value of largest size. A coupling is the size of eQVzz/h, for the isotope's tabulated quadrupole moment Q (Stone, IAEA, INDC(NDS)-0833, 2021). A site's number counts its element's sites in the structure's order.", "Our tests had no ²H, and no ¹⁴N in a molecule. Where water or a CH₃, NH₃ or NH₄ group turns, a measured coupling is an average, and can be far smaller.", "The remaining notes are on the crystal's structure and ground state.", "In a crystal of molecules, the gap in r²SCAN+rVV10 was typically 35 to 45% narrower than by G₀W₀ in our tests."], "caution": "Some of these results are doubtful; see the notes after them.", "values": {"sites": {"C1": {"Vzz_1e21_V_per_m2": 2.04, "asymmetry": 0.5}, "C2": {"Vzz_1e21_V_per_m2": 3.07, "asymmetry": 0.46}, "C3": {"Vzz_1e21_V_per_m2": -3.07, "asymmetry": 0.98}, "C4": {"Vzz_1e21_V_per_m2": -0.63, "asymmetry": 0.7}, "C5": {"Vzz_1e21_V_per_m2": -2.95, "asymmetry": 0.74}, "C6": {"Vzz_1e21_V_per_m2": 3.36, "asymmetry": 0.88}, "C7": {"Vzz_1e21_V_per_m2": 2.87, "asymmetry": 0.19}, "C8": {"Vzz_1e21_V_per_m2": 5.22, "asymmetry": 0.1}, "C9": {"Vzz_1e21_V_per_m2": 3.41, "asymmetry": 0.07}, "C10": {"Vzz_1e21_V_per_m2": -3.48, "asymmetry": 0.86}, "C11": {"Vzz_1e21_V_per_m2": 4.95, "asymmetry": 0.05}, "C12": {"Vzz_1e21_V_per_m2": 3.03, "asymmetry": 0.13}, "C13": {"Vzz_1e21_V_per_m2": 2.84, "asymmetry": 0.13}, "C14": {"Vzz_1e21_V_per_m2": 0.7, "asymmetry": 0.26}, "C15": {"Vzz_1e21_V_per_m2": 2.51, "asymmetry": 0.27}, "C16": {"Vzz_1e21_V_per_m2": 3.63, "asymmetry": 0.36}, "C17": {"Vzz_1e21_V_per_m2": 2.61, "asymmetry": 0.57}, "H1": {"Vzz_1e21_V_per_m2": 2.84, "asymmetry": 0.08, "isotope": "2H", "quadrupole_coupling_size_MHz": 0.196, "highest_NQR_line_MHz": 0.151}, "H2": {"Vzz_1e21_V_per_m2": 2.87, "asymmetry": 0.06, "isotope": "2H", "quadrupole_coupling_size_MHz": 0.198, "highest_NQR_line_MHz": 0.152}, "H3": {"Vzz_1e21_V_per_m2": 2.72, "asymmetry": 0.07, "isotope": "2H", "quadrupole_coupling_size_MHz": 0.188, "highest_NQR_line_MHz": 0.144}, "H4": {"Vzz_1e21_V_per_m2": 2.81, "asymmetry": 0.06, "isotope": "2H", "quadrupole_coupling_size_MHz": 0.194, "highest_NQR_line_MHz": 0.148}, "H5": {"Vzz_1e21_V_per_m2": 2.63, "asymmetry": 0.06, "isotope": "2H", "quadrupole_coupling_size_MHz": 0.182, "highest_NQR_line_MHz": 0.139}, "H6": {"Vzz_1e21_V_per_m2": 2.77, "asymmetry": 0.08, "isotope": "2H", "quadrupole_coupling_size_MHz": 0.191, "highest_NQR_line_MHz": 0.147}, "H7": {"Vzz_1e21_V_per_m2": 2.9, "asymmetry": 0.07, "isotope": "2H", "quadrupole_coupling_size_MHz": 0.201, "highest_NQR_line_MHz": 0.154}, "H8": {"Vzz_1e21_V_per_m2": 2.73, "asymmetry": 0.09, "isotope": "2H", "quadrupole_coupling_size_MHz": 0.189, "highest_NQR_line_MHz": 0.146}, "H9": {"Vzz_1e21_V_per_m2": 2.75, "asymmetry": 0.09, "isotope": "2H", "quadrupole_coupling_size_MHz": 0.19, "highest_NQR_line_MHz": 0.147}, "H10": {"Vzz_1e21_V_per_m2": 2.84, "asymmetry": 0.05, "isotope": "2H", "quadrupole_coupling_size_MHz": 0.196, "highest_NQR_line_MHz": 0.149}, "H11": {"Vzz_1e21_V_per_m2": 2.78, "asymmetry": 0.09, "isotope": "2H", "quadrupole_coupling_size_MHz": 0.192, "highest_NQR_line_MHz": 0.148}, "H12": {"Vzz_1e21_V_per_m2": 2.8, "asymmetry": 0.02, "isotope": "2H", "quadrupole_coupling_size_MHz": 0.193, "highest_NQR_line_MHz": 0.146}, "H13": {"Vzz_1e21_V_per_m2": 2.71, "asymmetry": 0.09, "isotope": "2H", "quadrupole_coupling_size_MHz": 0.187, "highest_NQR_line_MHz": 0.144}, "H14": {"Vzz_1e21_V_per_m2": 2.84, "asymmetry": 0.02, "isotope": "2H", "quadrupole_coupling_size_MHz": 0.197, "highest_NQR_line_MHz": 0.149}, "H15": {"Vzz_1e21_V_per_m2": 2.87, "asymmetry": 0.03, "isotope": "2H", "quadrupole_coupling_size_MHz": 0.198, "highest_NQR_line_MHz": 0.15}, "H16": {"Vzz_1e21_V_per_m2": 2.89, "asymmetry": 0.08, "isotope": "2H", "quadrupole_coupling_size_MHz": 0.2, "highest_NQR_line_MHz": 0.154}, "H17": {"Vzz_1e21_V_per_m2": 2.67, "asymmetry": 0.1, "isotope": "2H", "quadrupole_coupling_size_MHz": 0.185, "highest_NQR_line_MHz": 0.143}, "O1": {"Vzz_1e21_V_per_m2": -14.2, "asymmetry": 0.12, "isotope": "17O", "quadrupole_coupling_size_MHz": 8.8, "highest_NQR_line_MHz": 2.63}, "O2": {"Vzz_1e21_V_per_m2": 15.7, "asymmetry": 0.42, "isotope": "17O", "quadrupole_coupling_size_MHz": 9.69, "highest_NQR_line_MHz": 2.82}, "O3": {"Vzz_1e21_V_per_m2": -14.7, "asymmetry": 0.25, "isotope": "17O", "quadrupole_coupling_size_MHz": 9.1, "highest_NQR_line_MHz": 2.7}, "O4": {"Vzz_1e21_V_per_m2": 15.2, "asymmetry": 0.38, "isotope": "17O", "quadrupole_coupling_size_MHz": 9.42, "highest_NQR_line_MHz": 2.75}, "O5": {"Vzz_1e21_V_per_m2": -14.3, "asymmetry": 0.06, "isotope": "17O", "quadrupole_coupling_size_MHz": 8.88, "highest_NQR_line_MHz": 2.66}, "N": {"Vzz_1e21_V_per_m2": -4.51, "asymmetry": 0.11, "Vzz_axis": "at 90° to its shortest bond (to C)", "isotope": "14N", "quadrupole_coupling_size_MHz": 2.23, "highest_NQR_line_MHz": 1.73}}}, "structure": {"cell": {"a": 7.807, "b": 9.692, "c": 10.501, "alpha": 71.18, "beta": 83.69, "gamma": 76.06}, "sites": [["C", "2i", -0.0081, 0.3241, 0.3497], ["C", "2i", 0.0254, 0.7057, 0.5141], ["C", "2i", 0.0812, 0.2915, 0.7038], ["C", "2i", 0.1047, 0.3155, 0.5581], ["C", "2i", 0.1415, 0.3755, 0.2745], ["C", "2i", 0.1821, 0.7634, 0.441], ["C", "2i", 0.1875, 0.8813, 0.8429], ["C", "2i", 0.2154, 0.2711, 0.9033], ["C", "2i", 0.2193, 0.7327, 0.923], ["C", "2i", 0.2474, 0.3667, 0.4865], ["C", "2i", 0.2681, 0.9714, 0.2844], ["C", "2i", 0.2849, 0.9221, 0.7227], ["C", "2i", 0.348, 0.6262, 0.8834], ["C", "2i", 0.401, 0.2151, 0.9518], ["C", "2i", 0.4143, 0.8156, 0.6838], ["C", "2i", 0.4176, 0.4514, 0.2787], ["C", "2i", 0.4475, 0.6667, 0.7641], ["H", "2i", 0.1049, 0.6926, 0.707], ["H", "2i", 0.0865, 0.9651, 0.8725], ["H", "2i", 0.133, 0.191, 0.9519], ["H", "2i", 0.1457, 0.6984, 0.0171], ["H", "2i", 0.1508, 0.3782, 0.9184], ["H", "2i", 0.2106, 0.0901, 0.2446], ["H", "2i", 0.2594, 0.0369, 0.6583], ["H", "2i", 0.2976, 0.9197, 0.2042], ["H", "2i", 0.3506, 0.3865, 0.5347], ["H", "2i", 0.3702, 0.511, 0.9471], ["H", "2i", 0.3881, 0.9523, 0.3374], ["H", "2i", 0.4025, 0.2092, 0.0571], ["H", "2i", 0.3668, 0.5439, 0.1909], ["H", "2i", 0.4556, 0.1046, 0.9411], ["H", "2i", 0.4864, 0.2889, 0.8939], ["H", "2i", 0.4894, 0.8487, 0.5899], ["H", "2i", 0.4747, 0.4943, 0.3444], ["O", "2i", 0.057, 0.7265, 0.2337], ["O", "2i", 0.135, 0.9081, 0.3747], ["O", "2i", 0.1691, 0.4009, 0.1526], ["O", "2i", 0.2272, 0.2908, 0.7595], ["O", "2i", 0.3314, 0.6886, 0.447], ["N", "2i", 0.2653, 0.3958, 0.3524]], "relaxed_in": "r²SCAN+rVV10", "starting_structure": "a measured one from the Crystallography Open Database"}, "ground_state": {"method": "r²SCAN+rVV10", "program": "dft", "energy_above_hull_meV_per_atom": 198, "magnetic_order": "none"}, "notes_on_the_results": {"notes": ["By Löwdin's projections, N's p orbital along the axis of Vzz holds 1.45 electrons, and the two across it 1.20 each on average. These counts move charge from anions to cations, so they compare only between sites with like neighbours, and to about 0.03 electron. In our tests such counts followed large changes of a gradient, but not always those of about 10%.", "Where the asymmetry is near 1, Vzz's sign and axis say little.", "The remaining notes are on the crystal's structure and ground state.", "Its volume ends 7% smaller than in the measured structure from which it began. The calculation leaves out thermal and zero-point expansion."]}, "run_times": {"this_property": ["r²SCAN+rVV10 single point with electric field gradients (80 atoms, 60 k-points): 32 s on 16 vCPUs (AMD EPYC).", "r²SCAN+rVV10 single point (80 atoms, 60 k-points): 52 s on 16 vCPUs (AMD EPYC).", "Together these used 22 vCPU-minutes."]}}